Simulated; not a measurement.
{"formula": "CaAuZn2Al", "space_group": "Imm2", "property": "electric field gradients and quadrupole couplings", "method": {"name": "r²SCAN", "program": "dft", "known_error": "These runs use's own PAW data, which differ from the ground state's."}, "notes": ["The gradients are for atoms at rest. Vzz is the tensor's principal value of largest size. A coupling is the size of eQVzz/h, for the isotope's tabulated quadrupole moment Q (Stone, IAEA, INDC(NDS)-0833, 2021). A site's number counts its element's sites in the structure's order.", "Spin–orbit coupling is left out, which can move the gradients at and beside Au. In our tests it moved some heavy elements' by next to nothing, and Bi's in Bi₂Se₃ by over half."], "caution": "Some of these results are doubtful; see the notes after them.", "values": {"sites": {"Ca": {"Vzz_1e21_V_per_m2": 1.81, "asymmetry": 0.1, "isotope": "43Ca", "quadrupole_coupling_size_MHz": 1.78, "highest_NQR_line_MHz": 0.382}, "Au": {"Vzz_1e21_V_per_m2": -10.3, "asymmetry": 0.36, "Vzz_axis": "along c (towards a neighbouring Zn)", "isotope": "197Au", "quadrupole_coupling_size_MHz": 136, "highest_NQR_line_MHz": 69.6}, "Zn1": {"Vzz_1e21_V_per_m2": -2.19, "asymmetry": 0.9, "isotope": "67Zn", "quadrupole_coupling_size_MHz": 6.45, "highest_NQR_line_MHz": 1.73}, "Zn2": {"Vzz_1e21_V_per_m2": 0.66, "asymmetry": 0.36, "isotope": "67Zn", "quadrupole_coupling_size_MHz": 1.96, "highest_NQR_line_MHz": 0.573}, "Al": {"Vzz_1e21_V_per_m2": -0.92, "asymmetry": 0.1, "isotope": "27Al", "quadrupole_coupling_size_MHz": 3.27, "highest_NQR_line_MHz": 0.98}}}, "structure": {"cell": {"a": 4.111, "b": 4.186, "c": 11.274}, "sites": [["Ca", "2a", 0, 0, 0], ["Au", "2a", 0, 0, 0.3868], ["Zn", "2a", 0, 0, 0.6135], ["Zn", "2b", 0, 0.5, 0.2436], ["Al", "2b", 0, 0.5, 0.7487]], "relaxed_in": "r²SCAN", "starting_structure": "a calculated one from the Alexandria database"}, "ground_state": {"method": "r²SCAN", "program": "dft", "energy_above_hull_meV_per_atom": 48, "magnetic_order": "none"}, "notes_on_the_results": {"notes": ["By Löwdin's projections in the DFT code, Au's d orbitals hold 9.67 electrons, and dxy + dx²−y² − (dxz + dyz)/2 − dz² is 0.00, with z along the axis of Vzz. These counts move charge from anions to cations, so they compare only between sites with like neighbours, and to about 0.03 electron. A positive imbalance makes Vzz more positive, but uneven p orbitals, which aren't counted, often outweigh it.", "The gradient at Au is less sure than the known error says. Those of linear gold(I) were 11 to 38% too small, and those of square-planar gold(III) up to 1.9 mm/s off, most of all where the measured one is near zero.", "At Ca, Zn1, Zn2 and Al, a coarser mesh of k-points may change the gradient by up to a quarter, or by 0.04 × 10²¹ V/m² where it is small.", "Where the asymmetry is near 1, Vzz's sign and axis say little."]}, "run_times": {"this_property": ["r²SCAN single point with electric field gradients (5 atoms, 4,000 k-points): 1.9 min on 4 vCPUs (Intel Xeon).", "r²SCAN single point with electric field gradients on a coarser k-mesh as a check (5 atoms, 1,944 k-points): 25 s on 4 vCPUs (Intel Xeon).", "r²SCAN single point (5 atoms, 864 k-points): 28 s on 4 vCPUs (AMD EPYC).", "Together these used 11 vCPU-minutes."]}}